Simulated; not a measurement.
{"formula": "Sb2S3", "space_group": "Pnma", "property": "the optical frequencies, with the atoms that move in each", "method": {"name": "lattice dynamics at Γ, starting from the crystal as relaxed in r²SCAN0", "program": "our DFT code", "run_in": "r²SCAN0", "as_run": ["Our DFT code calculated the vibrations at Γ by perturbation theory in r²SCAN0, for the relaxed crystal. The force constants come from a coarser k-mesh than usual, and are corrected by the change that r²SCAN shows between the two."], "in_general": "The harmonic frequencies at the zone centre of the primitive cell are calculated in the ground state's own method and magnetic order, for a metal or an insulator. They leave out the longitudinal shift, anharmonicity and the rest of the zone, so they can't show that a crystal is stable. Against 15 or more crystals' measurements, r²SCAN's and HSE06's highest frequency was typically 2 or 3% off, more if soft. Our DFT code gives the force constants, or VASP the forces on displaced atoms, from which our own scripts take them. The scripts impose the crystal's symmetry and the acoustic sum rule, and find the modes."}, "notes": ["Our DFT code calculated the vibrations at Γ by perturbation theory in r²SCAN0, for the relaxed crystal. The force constants come from a coarser k-mesh than usual, and are corrected by the change that r²SCAN shows between the two."], "caution": "Some of these results are doubtful; see the notes after them.", "structure": {"cell": {"a": 11.827, "b": 3.809, "c": 11.542}, "sites": [["Sb", "4c", 0.0372, 0.25, 0.1748], ["Sb", "4c", 0.3597, 0.25, 0.9653], ["S", "4c", 0.0484, 0.25, 0.617], ["S", "4c", 0.197, 0.25, 0.3132], ["S", "4c", 0.3751, 0.25, 0.5656]], "relaxed_in": "r²SCAN0", "starting_structure": "a measured one from the Crystallography Open Database"}, "values": {"lowest_optical_vibration_at_Γ_in_cm⁻¹": 13, "highest_vibration_at_Γ_without_the_longitudinal_shift_in_cm⁻¹": 372}, "notes_on_the_results": {"notes": ["Optical vibrations at Γ in cm⁻¹, each with the element that has the largest share of its kinetic energy: 13 (96% Sb), 17 (99% Sb), 18 (99% Sb), 20 (86% Sb), 25 (68% Sb), 37 (73% Sb), 38 (71% Sb), 44 (81% Sb), 47 (81% Sb), 53 (69% Sb), 58 (86% Sb), 60 (86% Sb), 62 (74% Sb), 67 (80% Sb), 78 (78% Sb), 88 (70% Sb), 97 (66% Sb), 103 (83% Sb), 107 (81% Sb), 109 (71% S), 112 (81% S), 123 (66% S), 126 (72% S), 130 (83% Sb), 131 (71% Sb), 148 (90% S), 151 (81% S), 191 (100% S), 192 (98% S), 195 (95% S), 197 (96% S), 211 (97% S), 212 (96% S), 215 (100% S), 215 (100% S), 224 (85% S), 225 (86% S), 242 (86% S), 243 (87% S), 250 (89% S), 250 (90% S), 254 (79% S), 255 (79% S), 262 (85% S), 264 (84% S), 295 (86% S), 297 (86% S), 315 (81% S), 328 (79% S), 332 (84% S), 332 (86% S), 339 (82% S), 340 (87% S), 343 (87% S), 344 (86% S), 365 (79% S), 372 (79% S). In a polar crystal these are the transverse frequencies.", "The lowest frequency is too near zero to tell whether the crystal would distort, since for such a vibration a real one under 20 cm⁻¹ can't be told from an imaginary one.", "Each element's frequency in cm⁻¹, if one of its atoms moved in every primitive cell, all in step, with the other atoms held, as a root mean square over sites and directions: Sb 133 and S 239. That leaves out the forces between an atom and its own copies, the nearest 3.8 Å away, so an atom that moved alone could be far faster. The root mean square of all the frequencies at Γ, with the three acoustic ones as zero, is 204 cm⁻¹."], "on_the_method": {"caveats": ["The lowest frequency is too near zero to tell whether the crystal would distort, since for such a vibration a real one under 20 cm⁻¹ can't be told from an imaginary one."]}}, "run_times": {"this_calculation": ["Our DFT code, r²SCAN0 DFPT Γ-point phonons with their ground state (20 atoms, 6 k-points): 25 min on 16 vCPUs (AMD EPYC).", "Our DFT code, r²SCAN DFPT Γ-point phonons with their ground state, 2 runs (20 atoms): 4.7 min (6 k-points) and 18 min (32 k-points) on 16 vCPUs (Intel Xeon).", "Together these used 13 vCPU-hours."]}}